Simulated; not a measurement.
{"formula": "Au2CuSi", "space_group": "Imm2", "property": "relaxed structure and formation energy", "method": {"name": "r²SCAN", "program": "our DFT code", "known_error": "On alloys and other crystals with few anions or none in our tests, it missed measured formation enthalpies by 0.05 eV per atom and volumes by 1.5% on average. Its competing phases and elements may have used any of our builds. Put on one zero, their energies agreed within 0.13 meV per atom in nine of ten, but about one magnetic run in fifty ended in another state."}, "notes": ["A learned potential took the relaxation's first steps, and DFT finished it. No distortion of lower symmetry was looked for, except any that an order of spins or orbitals brings, so the crystal may be unstable against one.", "The values with spin–orbit coupling rest on a further run, with no atom moved. All the others leave it out. In our tests on six compounds, our DFT code and VASP differed by 0.01 eV per atom on average in the coupling's effect on the formation energy.", "The hull is built from a list of measured and predicted phases of these elements, in the same method. Most of those were relaxed by a learned potential and then loosely by DFT, which in a few left the potential's cell as it was.", "In our tests the cohesive energies of 22 transition metals missed by 0.4 eV per atom on average, and a compound carries its elements' errors in proportion.", "The states at the Fermi level are averaged over about 0.1 eV.", "The formation energy is relative to fcc Au, fcc Cu and diamond Si.", "Our list of phases has no other structure of this formula, so none was compared."], "structure": {"cell": {"a": 3.782, "b": 7.429, "c": 4.726}, "sites": [["Au", "4d", 0, 0.3082, 0], ["Cu", "2a", 0, 0, 0.2394], ["Si", "2a", 0, 0, 0.7439]], "relaxed_in": "r²SCAN", "before_relaxation": {"source": "a calculated one from the Alexandria database", "space_group": "Imm2", "cell": {"a": 3.817, "b": 7.555, "c": 4.762}, "sites": [["Au", "4d", 0, 0.3081, 0], ["Cu", "2a", 0, 0, 0.2366], ["Si", "2a", 0, 0, 0.7417]]}}, "values": {"formation_energy_eV_per_atom": 0.017, "energy_above_hull_meV_per_atom": 55, "cohesive_energy_eV_per_atom": 3.83, "band_gap_eV": 0.0, "states_at_fermi_level_per_eV_per_atom": 0.26, "unenhanced_sommerfeld_coefficient_mJ_per_K2_per_mol_of_atoms": 0.61, "density_g_per_cm3": 12.14, "volume_Å3_per_atom": 16.6, "magnetic_order": "none", "formation_energy_with_spin_orbit_eV_per_atom": 0.004, "band_gap_with_spin_orbit_eV": 0.0, "states_at_fermi_level_with_spin_orbit_per_eV_per_atom": 0.26, "dimensions_of_bonding": 3, "is_polar": true, "nearest_neighbours_Å": {"Cu–Si": 2.34, "Au–Cu": 2.55}, "neighbours": {"Au": "3 Cu (1 at 2.55 and 2 at 2.67 Å), 3 Si (1 at 2.59 and 2 at 2.63 Å) and 5 Au (1 at 2.85 and 4 at 3.15 Å)", "Cu": "2 Si at 2.34 and 2.38 Å and 6 Au (2 at 2.55 and 4 at 2.67 Å)", "Si": "2 Cu at 2.34 and 2.38 Å and 6 Au (2 at 2.59 and 4 at 2.63 Å)"}, "shortest_distances_of_other_pairs_Å": {"Cu–Cu": 3.78, "Si–Si": 3.78}, "lowest_mixture_of_other_formulas": [{"formula": "Au4Si", "space_group": "I-42m", "share_of_atoms": 0.625, "formation_energy_eV_per_atom": -0.019, "structure_is_from": "OQMD"}, {"formula": "Cu4Si", "space_group": "P2_13", "share_of_atoms": 0.312, "formation_energy_eV_per_atom": -0.081, "structure_is_from": "our own calculations"}, {"formula": "Si", "share_of_atoms": 0.062}], "energy_above_that_mixture_meV_per_atom": 55}, "notes_on_the_results": {"notes": ["No lower state came from starting with parallel spins."]}, "run_times": {"relaxation_and_ground_state": ["The learned potential PET-MAD, first guess at the structure, which DFT may not use (4 atoms): 10 s on 4 vCPUs (Intel Xeon).", "Our DFT code, r²SCAN single point, 4 runs (4 atoms): from 8 s (480 k-points, light settings) to 14 s (480 k-points, spin-polarised, light settings) on 4 vCPUs (AMD EPYC), summing to 44 s.", "Our DFT code, r²SCAN relaxation (4 atoms, 576 k-points, 7 steps): 21 s on 4 vCPUs (AMD EPYC).", "Our DFT code, r²SCAN relaxation (4 atoms, 3,645 k-points, 7 steps): 26 s on 16 vCPUs (AMD EPYC).", "Our DFT code, r²SCAN single point with band energies (4 atoms, 784 k-points, bands at 588 k-points): 37 s on 4 vCPUs (AMD EPYC).", "Our DFT code, r²SCAN single point with density of states (4 atoms, 2,025 k-points): 33 s on 4 vCPUs (AMD EPYC).", "Our DFT code, r²SCAN+SOC single point with density of states (4 atoms, 2,025 k-points): 26 s on 16 vCPUs (AMD EPYC).", "Together these used 24 vCPU-minutes."]}}